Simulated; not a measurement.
{"formula": "Ce2H4S", "space_group": "R-3m", "property": "band gap", "method": {"name": "HSE06, without phonons or spin–orbit coupling", "program": "dft", "known_error": "We have no test on such magnets, and in our tests on 44 magnetic insulators of 3d metals HSE06 missed the measured gap by 0.7 eV on average."}, "notes": ["The remaining notes are on the crystal's structure and ground state.", "r²SCAN leaves the 4f electron of trivalent Ce at the Fermi level, which can make an insulator a metal. A partly filled 4f shell has several states in r²SCAN, and a calculation can end in one that is up to 0.1 eV per atom above the lowest.", "r²SCAN can choose the wrong magnetic order, or give one to a crystal that really has none."], "caution": "The crystal's structure or ground state is in some doubt; see the notes after the results.", "structure": {"cell": {"a": 3.945, "c": 21.791}, "sites": [["Ce", "6c", 0, 0, 0.2453], ["H", "6c", 0, 0, 0.1358], ["H", "6c", 0, 0, 0.4317], ["S", "3a", 0, 0, 0]], "relaxed_in": "r²SCAN", "starting_structure": "a calculated one, made by putting other elements into a structure from the Materials Project or the Crystallography Open Database and relaxing it with the learned potential PET-OMat"}, "values": {"band_gap_eV": 2.68, "gap_type": "direct", "valence_top_at": "Γ", "conduction_bottom_at": "Γ", "least_direct_gap_eV": 2.68}, "ground_state": {"method": "r²SCAN", "program": "dft", "energy_above_hull_meV_per_atom": 0, "band_gap_eV": 0.49, "magnetic_order": "ferromagnetic", "kind_of_order_is_decided_in_this_method": false}, "notes_on_the_results": {"notes": ["Both edges belong to the majority spin.", "HSE06 was started in more than one way, since it can stay in whichever state of an open shell it begins with.", "The run that is given began from a filling of the orbitals that a search in PBEsol+U had found, with a U on the d or f orbitals in its semilocal first stage alone.", "It ends 37 meV per atom below the state that HSE06 reaches from r²SCAN's moments alone, on the same structure.", "The remaining notes are on the crystal's structure and ground state.", "The magnetic order is undecided, since an order that lay near or below parallel spins in rougher runs has no final run on this structure.", "A distortion to a lower symmetry strains the crystal by up to 0.7% and shifts atoms by up to 0.02 Å, which is averaged out in the structure that is given."]}, "run_times": {"this_property": ["HSE06 single point with band energies, 2 runs (7 atoms, 81 k-points, bands at 9 k-points, spin-polarised): 2.9 to 3.6 min each on 16 vCPUs (Intel Xeon).", "PBEsol+U single point (7 atoms, 30 k-points, spin-polarised): 41 s on 4 vCPUs (Intel Xeon).", "PBEsol+U single point (7 atoms, 30 k-points, spin-polarised): 5 s on 16 vCPUs (Intel Xeon).", "PBEsol+U search for the lowest filling of the orbitals (7 atoms, 30 k-points, spin-polarised, light settings): 13 s on 4 vCPUs (Intel Xeon).", "Together these used 1.8 vCPU-hours."]}}